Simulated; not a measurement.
{"step": "hfac* + H2O2* → Hhfac* + OOH*", "abbreviations": {"Hhfac": "hexafluoroacetylacetone (enol), C5H2O2F6", "hfac": "hexafluoroacetylacetonate, C5HO2F6"}, "face": "Rh(111)", "about": "Part of a network of reactions for the thermal atomic layer deposition of Rh on itself. The slab was cut from the crystal at rev-vdW-DF2's lattice (a = 3.811 Å), and is 6.6 Å thick, with its lowest 50% of atoms held. In rev-vdW-DF2's tests of this slab with Cl, CO and an adatom, a finer k-mesh than the energies' moved an energy of adsorption by up to 0.01 eV (0.6%), a wider cell (where the site was the same) by 0.04 eV (2.1%), and more held layers by 0.06 eV (3.0%), where the percentages are of those energies' mean size. The clean slab has no moment in rev-vdW-DF2, but r²SCAN+rVV10 has a magnetic state that is 3 meV an atom lower, which isn't used.", "method": "Plane-wave PAW DFT in our DFT code. rev-vdW-DF2 made the structures and vibrations, from starts that learned potentials proposed, and r²SCAN+rVV10, optB88-vdW and RPBE are single points on those structures. optB88-vdW is close kin to rev-vdW-DF2, so their agreement shows little, and RPBE has no dispersion, so it binds large fragments too weakly. A star marks what is adsorbed. Each fragment is alone in its cell on a clean face, where a film that grows is crowded and rough. Energies are electronic, with no zero-point energy unless they say so. The slab is Rh100, with its lowest 50 atoms held, in a cell of 1.57 nm² by 25 Å, with a dipole correction. Its k-mesh is 2×2 shifted for structures and 3×3 for energies, which are extrapolated from a Gaussian smearing of 0.2 eV. Each energy had a search for lower electronic states. rev-vdW-DF2's also tested for a magnet, and the other methods have spin only where it found one. Wavenumbers are with the slab held still, so by the reduced mass the stretch of a bond to one of its atoms is too low, by up to about half where that atom is much the lighter. Reactants and products are each at their lowest found, and apart, from runs that aren't among those timed here. Atoms count as bonded within 1.22 times the sum of their covalent radii plus 0.1 Å, and hollows of different stacking aren't told apart.", "search": "The learned potential PET-MAD began 18 scans and 40 guesses with the bonds half made, and refined the lowest, which it also tried at 24 other places. Another learned potential climbed from 32 copies of the lowest tops. DFT tried 2 of the lowest paths, and a lower one may exist. Moves between sites and conformers are taken to be faster than the step. One calculator jumped between all these structures, which is the likely cause of any warning on its trajectory's energy.", "known_errors": ["Against 15 barriers of small molecules on Ru, Rh, Ir and NiAl, derived from measurements (three are those of functionals that match molecular beams, one of them RPBE), the mean absolute error was 0.41 eV (46% of the mean size) in rev-vdW-DF2, 0.50 (55%) in r²SCAN+rVV10, 0.35 (39%) in optB88-vdW and 0.16 (18%) in RPBE. On average rev-vdW-DF2 put the 7 from the gas 0.56 eV (77%) too low, the 5 splittings on the surface 0.29 eV (31%) too low and the 3 recombinations 0.28 eV (22%) too high. In rev-vdW-DF2, 29 differences between them of over 0.2 eV (0.87 on average) were 58% off, and 86% had the right sign. So rev-vdW-DF2 missed our pass mark (0.2 eV and 25%, with differences under 50% off and 85% right in sign). RPBE met it. Trends between faces are barely tested. No measured case had a halogen, a precursor or a large ligand, or was on Mo or a silicide.", "A random 162 steps were searched again on PET-MAD alone, about three times as hard and from another seed. In rev-vdW-DF2 its top was over 0.1 eV lower (about 14% of a typical barrier) in 24, and that much higher in 11. Only 10 of the lower ones were converged saddles that lead to the products, and those were at most 0.5 eV lower.", "As a test of the program alone, VASP made r²SCAN+rVV10 single points on the same structures for 1099 steps of smaller fragments without spin. Its barriers differed from our DFT code's by a mean 0.004 eV (0.6% of their mean size), and by at most 0.03."], "outcome": "The top is a saddle that was converged on DFT's forces, with a negative curvature along its mode. DFT relaxations from its two sides gave the structures before and after it. Those could stop at 0.05 eV/Å, so either may be a shelf and no true minimum.", "top_above_the_reactants_eV": {"rev-vdW-DF2": 0.14, "r²SCAN+rVV10": 0.14, "optB88-vdW": 0.15, "RPBE": 0.4, "range": "0.26 eV, 125% of their mean size (0.01 eV without RPBE)"}, "reaction_energy_eV": {"rev-vdW-DF2": -0.19, "r²SCAN+rVV10": -0.11, "optB88-vdW": -0.18, "RPBE": -0.09, "range": "0.10 eV, 70% of their mean size (0.08 eV without RPBE)", "signs": "agree"}, "rates": {"about": "By transition-state theory, at kT/h over the highest in free energy of the top and the two sides, with no tunnelling, diffusion or count of equivalent paths. Where two fragments meet, a constant is per site, and is to be multiplied by both coverages. The adsorbate's atoms vibrate harmonically on a rigid slab, with imaginary modes and those under 50 cm⁻¹ raised to that, which understates the entropy of what is loosely bound.", "°C": [200, 300, 400], "forward": {"rev-vdW-DF2_zero_point_change_to_the_top_eV": -0.08, "rev-vdW-DF2_prefactor_over_the_top_at_300_°C_per_s": "2.4e+11", "log10_rate_constant_per_s": {"rev-vdW-DF2": [10.8, 10.9, 10.9], "r²SCAN+rVV10": [10.8, 10.9, 10.9], "optB88-vdW": [10.7, 10.8, 10.9], "RPBE": [8.0, 8.6, 9.0], "range": [2.8, 2.3, 1.9], "range_without_RPBE": [0.1, 0.1, 0.0]}}, "backward": {"rev-vdW-DF2_zero_point_change_to_the_top_eV": -0.06, "rev-vdW-DF2_prefactor_over_the_top_at_300_°C_per_s": "2.1e+11", "log10_rate_constant_per_s": {"rev-vdW-DF2": [8.4, 8.9, 9.2], "r²SCAN+rVV10": [9.2, 9.6, 9.8], "optB88-vdW": [8.4, 8.9, 9.2], "RPBE": [6.7, 7.5, 8.0], "range": [2.5, 2.1, 1.8], "range_without_RPBE": [0.8, 0.7, 0.6]}}}, "in_rev-vdW-DF2": {"apart": {"hfac*": "O to 1 Rh; C to 1 Rh (×3); O to 2 Rh", "H2O2*": "O to 1 Rh", "Hhfac*": "O to 1 Rh; C to 1 Rh (×3)", "OOH*": "O to 3 Rh"}, "along_the_path": {"before": {"eV_against_the_top_on_the_structures_mesh": -0.25, "parting_O15–H16_Å": 1.0, "forming_O1–H16_Å": 1.82, "bonded": "O to 1 Rh (×2); C to 1 Rh (×3); O to 2 Rh"}, "top": {"eV_against_the_top_on_the_structures_mesh": 0.0, "parting_O15–H16_Å": 1.32, "forming_O1–H16_Å": 1.15, "bonded": "O to 1 Rh (×2); C to 1 Rh (×3); O to 2 Rh"}, "after": {"eV_against_the_top_on_the_structures_mesh": -0.06, "parting_O15–H16_Å": 1.81, "forming_O1–H16_Å": 1.01, "bonded": "O to 1 Rh (×2); C to 1 Rh (×3); O to 2 Rh"}}, "at_the_top": {"bonds_to_the_slab_Å": {"O1–Rh(s)": [2.13], "C2–Rh(s)": [2.17], "C3–Rh(s)": [2.17], "C5–Rh(s)": [2.1], "O6–Rh(s)": [2.11, 2.17], "O15–Rh(s)": [2.05]}, "own_bonds_Å": {"O1–C2": 1.38, "C2–C3": 1.43, "C3–C5": 1.5, "C5–O6": 1.4, "C5–C7": 1.54, "C7–F8": 1.36, "C7–F9": 1.35, "C7–F10": 1.35, "C2–C11": 1.53, "C11–F12": 1.36, "C11–F13": 1.35, "C11–F14": 1.35, "O1–H16": 1.15, "O15–O17": 1.46}, "bader_charge_e": -1.16, "bader_charges_e": {"O1": -1.06, "C2": 0.49, "C3": -0.07, "C5": 0.44, "O6": -0.91, "C7": 1.75, "F8": -0.61, "F9": -0.64, "F10": -0.63, "C11": 1.76, "F12": -0.64, "F13": -0.64, "F14": -0.61, "O15": -0.54, "O17": -0.52}, "work_function_eV": {"clean": 5.42, "with_it": 5.56}, "d_band_centre_of_the_bonded_atoms_when_clean_eV": -1.77, "largest_move_of_a_slab_atom_Å": 0.3, "wavenumbers_cm-1": "729i 45 56 59 65 68 83 110 132 160 165 177 196 214 229 235 258 279 329 344 376 396 418 453 478 486 509 521 550 579 619 661 680 693 764 787 822 875 962 1002 1058 1065 1072 1101 1118 1146 1178 1199 1242 1321 1393 1613 3010 3542", "structure_Å": "O1 0.00 0.00 2.10; C2 -0.75 1.15 2.24; C3 -0.24 2.48 2.18; H4 -0.84 3.26 2.67; C5 1.20 2.82 1.97; O6 1.36 4.18 1.68; C7 2.11 2.51 3.18; F8 2.02 3.52 4.09; F9 3.42 2.39 2.86; F10 1.72 1.38 3.82; C11 -1.93 0.88 3.17; F12 -2.62 -0.23 2.82; F13 -2.80 1.91 3.22; F14 -1.48 0.67 4.43; O15 2.28 -0.70 2.01; H16 1.13 -0.12 2.30; O17 3.33 -0.63 3.02; H18 3.69 -1.54 2.95; Rh(s) 0.08 -0.34 0.00; Rh(s) -1.20 2.01 0.29; Rh(s) 1.51 2.03 0.05; Rh(s) 0.11 4.44 0.01; Rh(s) 2.79 4.39 0.06; Rh(s) 2.81 -0.33 0.07"}}, "notes": ["Whatever has over nine atoms other than H is in a wider cell than the rest. Each energy is taken against its own cell's clean slab."], "notes_on_the_results": {"doubts": ["The minimum just before the top, with the reactants side by side, lies 0.11 eV below them apart, so the barrier from there is that much higher."]}, "run_times": ["a search for a fragment's poses with the learned potential PET-MAD (114 atoms): 926 s on 16 vCPUs (AMD EPYC).", "a search for a step's saddles with the learned potential PET-MAD (118 atoms): 2,855 s on 16 vCPUs (Intel Xeon).", "rev-vdW-DF2 search for a saddle and its ends in our DFT code, with the learned potential PET-MAD choosing the steps, 2 runs (118 atoms): 894 to 1,261 s each on 16 vCPUs (AMD EPYC).", "rev-vdW-DF2 relaxation of a slab in our DFT code (100 atoms): 59 s on 16 vCPUs (AMD EPYC).", "rev-vdW-DF2 single point on a slab in our DFT code, with a search for lower electronic states, 3 runs (100 to 118 atoms): 37 to 1,187 s each on 16 vCPUs (AMD EPYC).", "r²SCAN+rVV10 single point on a slab in our DFT code, with a search for lower electronic states, 2 runs (100 to 118 atoms): 352 to 667 s each on 16 vCPUs (AMD EPYC).", "optB88-vdW single point on a slab in our DFT code, with a search for lower electronic states, 2 runs (100 to 118 atoms): 75 to 122 s each on 16 vCPUs (AMD EPYC).", "RPBE single point on a slab in our DFT code, with a search for lower electronic states, 2 runs (100 to 118 atoms): 57 to 94 s each on 16 vCPUs (AMD EPYC).", "searches for saddles and their ends with a learned potential, and not DFT (118 atoms): 45 s on one shared H100.", "rev-vdW-DF2 force constants of an adsorbate by finite differences in our DFT code, 3 runs (118 atoms): 1,115 to 1,635 s each on 16 vCPUs (AMD EPYC)."]}